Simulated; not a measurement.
{"formula": "NbRuSb", "space_group": "F-43m", "property": "surface energy and band edges", "of": {"face": "(1 1 0)", "termination": "NbRuSb, with NbRuSb at 2.18 Å beneath it as cut"}, "method": {"name": "r²SCAN on a slab, with HSE06 for the band edges that are marked so", "program": "dft", "known_error": "In our tests on ten faces, ionisation energies were on average 0.4 eV off in HSE06 and 0.8 in r²SCAN, and up to 1.1 and 1.7 too low (MgO), and seven faces' affinities 0.3 and 0.4 eV off on average, and up to 0.9 and 1.2; the surface energy is untested."}, "notes": ["The band edges are the crystal's own, and leave out the face's states in the gap.", "The cut breaks 14.9 Nb–Sb (3.08 Å), 7.5 Nb–Ru (2.67 Å) and 7.5 Ru–Sb (2.67 Å) bonds per nm², for the two new faces together.", "The slab is bare and stoichiometric. A learned potential (PET-OMat) chose its cut and starting positions, from which r²SCAN relaxed it, with its middle held. A reconstruction may have been missed.", "The values leave out spin–orbit coupling."], "caution": "Some of these results are doubtful; see the notes after them.", "structure": {"cell": {"a": 6.162}, "sites": [["Nb", "4a", 0, 0, 0], ["Ru", "4c", 0.25, 0.25, 0.25], ["Sb", "4b", 0.5, 0.5, 0.5]], "relaxed_in": "r²SCAN", "starting_structure": "a calculated one from the Materials Project", "slab": {"atoms": 30, "thickness_A": 21.8, "surface_cell": {"a": 4.36, "b": 6.16, "gamma": 90.0}}}, "values": {"surface_energy_J_per_m2": 1.97, "ionisation_energy_eV": 4.36, "electron_affinity_eV": 3.8, "ionisation_energy_hse06_eV": 4.5, "electron_affinity_hse06_eV": 3.48, "gap_at_face_eV": 0.14, "filled_surface_states_above_valence_top_eV": 0.11, "empty_surface_states_below_conduction_bottom_eV": 0.32, "tensile_surface_stress_averaged_over_directions_N_per_m": 2.1, "outer_atoms_move_out_from_slab_middle_A": {"Nb": -0.15, "Sb": 0.2, "Ru": -0.16}}, "ground_state": {"method": "r²SCAN", "program": "dft", "energy_above_hull_meV_per_atom": 0, "magnetic_order": "none"}, "notes_on_the_results": {"notes": ["The band edges in HSE06 rest on its gap for the crystal, of 1.02 eV. In our tests on eight semiconductors of Ru or Ir, HSE06's gaps were 0.3 eV wider than measured on average, and r²SCAN's were the nearer in six.", "HSE06 was run on a mesh that is coarse for a slab with no gap, so its band edges are less sure.", "The remaining notes are on the crystal's structure and ground state.", "Without spin–orbit coupling, a narrow gap in r²SCAN of a compound of Sb, Te, Hg or Tl can be too wide as well as too narrow."]}, "run_times": {"this_property": ["The learned potential PET-OMat, first guess at the structure, which DFT may not use (3 atoms): 9 s on 4 vCPUs (AMD EPYC).", "The learned potential PET-OMat, screening and relaxations of candidate slabs, 3 runs (at most 128 atoms): from 24 s (1 face) to 72 s (7 faces) on 16 vCPUs (Intel Xeon), summing to 2.0 min.", "r²SCAN relaxation in a fixed cell, 7 runs (cell with vacuum): from 15 s (15 atoms, 36 k-points, 5 steps) to 56 s (42 atoms, 36 k-points, 2 steps) on 16 vCPUs (AMD EPYC), summing to 3.5 min.", "r²SCAN relaxation in a fixed cell, 4 runs (cell with vacuum): from 18 s (12 atoms, 81 k-points, 4 steps) to 5.9 min (30 atoms, 54 k-points, 5 steps) on 4 vCPUs, summing to 7.0 min.", "r²SCAN relaxation in a fixed cell (30 atoms, 36 k-points, cell with vacuum, 5 steps): 4 s on one H100 GPU.", "r²SCAN single point, 17 runs: from 9 s (3 atoms, 490 k-points) to 3.0 min (21 atoms, 117 k-points, cell with vacuum) on 4 vCPUs, summing to 16 min.", "r²SCAN single point, 5 runs (cell with vacuum): from 25 s (15 atoms, 169 k-points) to 73 s (30 atoms, 117 k-points) on 16 vCPUs (AMD EPYC), summing to 3.9 min.", "r²SCAN single point with band energies (30 atoms, 117 k-points, bands at 26 k-points, cell with vacuum): 6 s on one H100 GPU.", "r²SCAN single point with band energies, 2 runs (3 atoms, bands at 1 k-point): 3 s (7×7×7 k-mesh) and 7 s (6×6×6 k-mesh) on 4 vCPUs.", "HSE06 single point with band energies (3 atoms, 6×6×6 k-mesh, bands at 3 k-points): 16 s on 16 vCPUs (Intel Xeon).", "HSE06 single point, 4 runs (cell with vacuum): from 67 s (12 atoms, 25 k-points) to 33 min (30 atoms, 16 k-points) on 16 vCPUs (AMD EPYC), summing to 44 min.", "Together these used 16 vCPU-hours and 10 s of an H100.", "These runs were for 4 cuts of its faces together."]}}